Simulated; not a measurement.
{"formula": "BaY2S4", "space_group": "Pnma", "property": "vacancy", "of": {"defect": "Y vacancy", "site": ["Y", "4c", 0.0678, 0.25, 0.3916], "charge": 0}, "method": {"name": "r²SCAN+rVV10 supercell, relaxed in a fixed cell", "program": "dft", "known_error": "In 25 pure metals the vacancy's energy was 0.3 eV from the measured one on average and up to 1.1 eV off, and five vacancies other than O's in compounds with a gap were 0.2 to 1.1 eV too low; no alloy or metallic compound was checked, and of magnetic compounds only two oxides, whose O vacancies were 0.3 and 0.9 eV too high."}, "notes": ["It is in a supercell of 84 atoms that repeats every 12.1 Å.", "In the compound the chemical potential of Y is at most its element's, and wherever it is lower, the vacancy costs less by as much.", "This functional tends to spread holes that may really be localised, with a distortion and a deep level, and no starting structure was made to localise a single one.", "Only the neutral defect was calculated, though in a crystal with a gap a charged one may cost less.", "An element's sites are numbered in the order in which the structure lists them.", "The remaining notes are on the crystal's structure and ground state.", "The gap in r²SCAN+rVV10 is typically 20 to 30% too narrow, by our tests."], "values": {"formation_energy_with_its_atom_put_in_its_element_eV": 9.64, "the_same_with_no_atom_moved_eV": 11.03, "element_as": "hcp Y (space group P6_3/mmc, ferromagnetic in r²SCAN+rVV10, unlike the real metal; the moments lower that metal by about 40 meV per Y atom)", "change_of_net_moment_muB": null}, "structure": {"cell": {"a": 12.217, "b": 4.031, "c": 14.492}, "sites": [["Ba", "4c", 0.2424, 0.25, 0.1618], ["Y", "4c", 0.0678, 0.25, 0.3916], ["Y", "4c", 0.0788, 0.25, 0.8984], ["S", "4c", 0.0818, 0.25, 0.5774], ["S", "4c", 0.2925, 0.25, 0.8358], ["S", "4c", 0.3748, 0.25, 0.5234], ["S", "4c", 0.478, 0.25, 0.283]], "relaxed_in": "r²SCAN+rVV10", "starting_structure": "a calculated one from the Materials Project"}, "ground_state": {"method": "r²SCAN+rVV10", "program": "dft", "energy_above_hull_meV_per_atom": 0, "magnetic_order": "none"}, "notes_on_the_results": {"notes": ["Of the sites that DFT relaxed, the cheapest is Y1.", "Relaxing moves the nearest atoms: 6 S by between 0.78 Å inwards and 0.26 Å outwards. The only distance that shortens by 0.4 Å or more, to under 3.6 Å, is S–S, from 3.62 to 2.10 Å.", "It has no moment in this cell, where both spins share an odd number of electrons equally, though a lone vacancy would have at least one unpaired. The crystal's gap in r²SCAN+rVV10 is 2.09 eV, and the vacancy leaves 1.0 holes in the valence band or near it. Electrons or holes crowd the band of so small a cell, and an estimate of that, 0.03 eV, has been taken off the energy.", "A learned potential (PET-OMat) gave DFT its first guesses. It also pushed the atoms around this vacancy to look for other minima, and the lowest that it reached in that way led DFT to the form that counts. Such a search can miss a still lower one. 16 further starting structures for DFT had a new bond between two of the vacancy's anions, or one anion moved into the empty site. Those gave no clearly lower form. Also relaxed: Y2 from a starting structure with bonded anions, 0.20 eV higher (its largest move is S's 1.94 Å, its shortest new contact is S–S at 2.07 Å and its highest filled level lies about 0.5 eV above the valence band); Y1 from a starting structure with bonded anions, 0.40 eV higher (its largest move is S's 1.85 Å and its shortest new contact is S–S at 2.07 Å); Y2 from a pushed guess, 0.42 eV higher (its largest move is S's 1.66 Å and its shortest new contact is S–S at 2.08 Å); Y1 from a starting structure with bonded anions, 0.45 eV higher; Y2 from a starting structure with bonded anions, 0.64 eV higher; Y1 from its first guess, 0.71 eV higher; Y1 from a starting structure with an anion in the empty site, 0.75 eV higher; Y1 from a starting structure with bonded anions, 0.77 eV higher; Y2 from a starting structure with an anion in the empty site, 0.84 eV higher; Y2 from its first guess, 1.08 eV higher."]}, "run_times": {"this_property": ["The learned potential PET-OMat, relaxations of a supercell with a vacancy (83 atoms, 2 defect positions): 67 s on 16 vCPUs (AMD EPYC).", "r²SCAN+rVV10 relaxation in a fixed cell, 37 runs (4 k-points): from 53 s (83 atoms, 11 steps) to 6.5 min (83 atoms, spin-polarised, 14 steps) on 16 vCPUs, summing to 90 min.", "r²SCAN+rVV10 single point, 47 runs (83 atoms): from 33 s (4 k-points) to 3.3 min (4 k-points, spin-polarised) on 16 vCPUs, summing to 64 min.", "r²SCAN+rVV10 single point, 2 runs (28 atoms): 14 s (24 k-points) and 16 s (12 k-points) on 4 vCPUs.", "Together these used 41 vCPU-hours.", "Its runs, timed or not, include those on the perfect crystal, but not any shared ones behind its element's energy."]}}